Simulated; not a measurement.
{"material": "amorphous SiO₂/largely crystalline HfO₂ with an oxide layer of Lu", "family": "dipole layers between amorphous silica and largely crystalline hafnia", "design": {"dopant": "Lu", "codopant": null, "share": 50}, "added_cations_1e14_per_cm2": {"Lu": 7.26}, "method": "Learned potentials made this structure. NEP89 quenched the two films, and PET-MAD relaxed them, and then, with every mass set to 25 u, melted the middle of the stack at 5000 K, held it at 3200 K for 4.5 ps, cooled it to 1400 K in 9 ps and then to 100 K, and relaxed it. r²SCAN at 500 eV (PAW, Γ point, dipole correction) then relaxed it for up to 12 steps, towards 0.12 eV/Å. Atoms tagged 0 stayed where the potentials put them, and those tagged 2 moved as one body. The undoped stacks' and crystalline oxides' values were calculated beforehand in the DFT code, with the same PAW files. A threshold shift is the vacuum step of a blank, which is the same stack with a layer of HfO₂, less this stack's.", "check_against_measurements": "This method missed its check: for six elements, differences between mean shifts were 0.32 V off, where 0.25 was allowed and predicting no change gives 0.44. That supports a large change's direction, and not its size. The other quantities are unchecked. No measured shift was compared for Lu.", "limits": "There is no silicon channel, gate metal or fixed charge, and the layer was put at the interface by hand. The potentials have no explicit long-range electrostatics. PET-MAD's energies favour large dipoles more than r²SCAN's do, so it probably exaggerates differences between layers. The slab's free faces can set its gap. The melt's height is fixed by an assumed volume for each oxide, which the added thickness mostly repeats.", "note": "This is one small glass. Its step scatters from glass to glass by 0.6 to 1.2 V, depending on the layer, so only the mean of many is a prediction. A state's shares are as the DFT code divides it among the atoms, and another division would give other shares.", "zero_of_the_shifts": "The blank only adds HfO₂ to HfO₂, which should shift nothing, yet its vacuum step lies 0.26 ± 0.05 V from that of the stack with no layer, for an unknown cause. So the zero of these shifts is unsure by about that much, and those from the blank were mostly more negative than the measured ones. This layer's mean shift is negative from the blank and positive from the stack with no layer, so the calculation doesn't show which way it moves a threshold.", "threshold_shift_of_all_cells_V": {"mean": -0.252, "standard_error": 0.076, "cells": 128, "mean_from_the_stack_with_no_layer": 0.013}, "r2SCAN": {"vacuum_step_hafnia_less_silica_eV": -1.232, "slab_gap_eV": 4.111, "highest_filled_state_shares": {"O": 0.96, "Si": 0.0, "Hf": 0.04, "Lu": 0.0}, "lowest_empty_state_shares": {"O": 0.51, "Si": 0.02, "Hf": 0.42, "Lu": 0.04}, "threshold_shift_V": 0.484, "largest_force_left_eV_per_angstrom": 0.092, "dopants": {"Lu": {"effective_coordination_number": 4.5, "oxygen_bond_angstrom": 2.163, "share_of_its_oxygens_on_Si": 0.42, "share_of_its_oxygens_on_Hf": 0.65}}, "Si_O_Si_bridges": 40, "oxygens_on_one_Si": 16, "O_O_bonds": 0}, "structure_from_the_learned_potentials": {"cell_angstrom": [10.5, 10.5, 29.0], "elements": "O Si Si O Si Si O O O O O O O O Si Si O Si O O Si O Si O O O O O O O O O Si Si Si Si O Si O O O O O O O O O Si Si Si O O Si O Si Si Si O O Si O Si O O O O O O O O Si O O O O Hf O Hf Hf O O Hf O O Hf O O O O O O O O O Hf O O O O Hf Hf O Hf Hf Hf O O Hf O Hf O O Hf Hf Hf O Hf O Hf Hf O Hf O O O O O O O O O O O O Hf O O Hf O O Hf Hf O O O Lu O O O O O O Lu O O O O Lu Lu Lu O Lu Lu Lu", "tags": "00111101010010011110101010000111100000111001111110000100010111100000100121211221211121122222111212121221122221222221121211111112212111122221121211111111111111111111", "positions_angstrom": [[3.792, 8.636, 7.631], [7.759, 6.128, 5.898], [0.191, 1.562, 9.389], [4.941, 9.625, 12.142], [0.236, 8.76, 9.026], [0.796, 8.868, 16.726], [2.529, 9.743, 5.701], [4.094, 5.133, 9.83], [0.84, 8.974, 7.505], [9.629, 7.474, 8.909], [9.82, 1.981, 8.033], [0.315, 0.647, 6.013], [1.273, 8.237, 10.118], [5.934, 2.507, 5.607], [5.158, 8.145, 8.372], [6.008, 9.376, 10.879], [0.496, 5.032, 11.272], [3.084, 1.188, 9.109], [1.796, 2.067, 9.744], [5.305, 6.587, 7.989], [2.105, 8.754, 14.157], [7.894, 6.068, 7.509], [4.108, 5.187, 11.444], [7.062, 10.428, 5.561], [6.336, 2.802, 9.877], [6.581, 5.103, 5.449], [7.075, 1.338, 7.759], [5.059, 8.904, 5.324], [7.426, 7.683, 5.488], [5.153, 8.359, 9.946], [10.191, 7.697, 16.452], [7.283, 8.572, 11.422], [9.746, 4.096, 10.94], [0.003, 4.905, 6.036], [1.467, 10.311, 6.786], [2.9, 5.617, 5.83], [6.392, 8.9, 7.629], [5.436, 4.038, 5.915], [3.813, 3.646, 11.906], [3.211, 6.353, 12.091], [10.432, 10.401, 9.497], [0.161, 3.307, 5.883], [8.515, 2.015, 5.71], [5.586, 5.51, 12.095], [9.922, 2.83, 17.415], [6.72, 7.886, 13.909], [9.978, 2.535, 10.489], [7.863, 8.542, 12.974], [6.115, 1.474, 9.041], [7.073, 1.446, 6.141], [10.377, 5.223, 7.635], [4.625, 1.343, 8.339], [3.629, 8.592, 5.995], [8.833, 4.925, 9.769], [6.535, 8.962, 5.99], [9.963, 1.967, 6.413], [4.356, 5.309, 8.254], [6.426, 3.975, 17.652], [9.2, 5.596, 5.315], [4.243, 2.657, 13.131], [3.365, 0.198, 10.397], [3.491, 10.405, 11.984], [2.358, 9.46, 12.686], [1.372, 5.433, 5.362], [4.016, 4.548, 5.243], [2.956, 5.472, 7.456], [5.168, 4.098, 7.53], [2.117, 0.875, 7.86], [3.496, 1.236, 12.898], [3.246, 7.139, 5.423], [9.157, 5.873, 8.488], [6.351, 0.227, 10.096], [4.292, 7.491, 23.757], [4.355, 3.782, 20.111], [0.795, 10.305, 23.712], [5.999, 8.744, 19.136], [6.74, 6.725, 18.883], [0.794, 3.685, 22.222], [4.295, 8.937, 22.235], [2.061, 5.933, 16.04], [6.046, 5.1, 21.74], [2.618, 4.524, 19.357], [4.136, 5.596, 18.369], [5.742, 0.072, 18.242], [4.293, 3.684, 22.224], [9.221, 7.67, 13.082], [5.869, 2.35, 12.947], [6.046, 10.35, 21.75], [0.793, 5.051, 23.697], [7.792, 10.304, 23.711], [7.796, 5.052, 23.697], [2.544, 5.099, 21.741], [7.6, 3.772, 20.147], [3.942, 3.296, 14.562], [1.187, 1.609, 17.579], [7.791, 2.247, 23.753], [0.11, 4.39, 14.768], [7.791, 7.492, 23.755], [8.534, 0.984, 18.833], [6.043, 6.347, 23.327], [8.427, 6.959, 17.647], [4.292, 2.245, 23.755], [0.794, 8.939, 22.237], [9.631, 2.825, 15.494], [7.116, 1.193, 14.224], [2.544, 2.57, 21.939], [9.544, 7.824, 21.945], [7.794, 8.938, 22.236], [9.542, 10.351, 21.755], [6.007, 4.794, 19.365], [6.043, 7.824, 21.944], [2.543, 10.351, 21.752], [9.543, 6.346, 23.327], [9.542, 1.103, 23.336], [2.543, 6.346, 23.327], [0.904, 8.988, 20.171], [10.389, 6.163, 19.946], [0.794, 2.247, 23.751], [7.468, 0.348, 17.266], [6.043, 1.1, 23.334], [0.117, 10.081, 17.579], [9.597, 9.865, 19.54], [9.283, 5.32, 18.608], [4.954, 8.268, 17.409], [0.7, 3.984, 20.116], [4.85, 6.054, 15.459], [2.23, 3.355, 17.708], [9.543, 2.572, 21.941], [4.298, 10.303, 23.709], [1.661, 6.248, 19.182], [4.295, 5.05, 23.697], [2.898, 0.55, 17.916], [9.632, 7.806, 19.058], [5.947, 0.548, 15.646], [2.441, 10.076, 19.661], [9.544, 5.099, 21.739], [6.042, 2.571, 21.94], [7.792, 3.686, 22.222], [2.544, 7.825, 21.945], [4.167, 9.047, 20.042], [3.552, 6.811, 16.918], [2.544, 1.102, 23.334], [7.753, 9.16, 20.153], [0.794, 7.491, 23.756], [1.318, 7.404, 13.784], [10.018, 6.462, 14.702], [7.696, 3.15, 14.768], [8.183, 5.936, 15.922], [3.592, 8.554, 14.845], [7.914, 10.165, 13.303], [2.234, 8.488, 17.435], [1.006, 1.977, 15.582], [2.145, 3.948, 15.538], [8.71, 3.954, 12.17], [0.771, 1.061, 19.542], [7.725, 8.941, 17.518], [1.237, 9.55, 15.276], [9.363, 2.984, 19.425], [6.478, 4.667, 15.758], [1.167, 6.934, 11.665], [8.595, 0.976, 15.655], [6.787, 3.802, 11.563], [4.868, 7.14, 13.642], [4.268, 10.032, 16.601]]}, "structure_after_r2SCAN": {"cell_angstrom": [10.5, 10.5, 29.0], "elements": "O Si Si O Si Si O O O O O O O O Si Si O Si O O Si O Si O O O O O O O O O Si Si Si Si O Si O O O O O O O O O Si Si Si O O Si O Si Si Si O O Si O Si O O O O O O O O Si O O O O Hf O Hf Hf O O Hf O O Hf O O O O O O O O O Hf O O O O Hf Hf O Hf Hf Hf O O Hf O Hf O O Hf Hf Hf O Hf O Hf Hf O Hf O O O O O O O O O O O O Hf O O Hf O O Hf Hf O O O Lu O O O O O O Lu O O O O Lu Lu Lu O Lu Lu Lu", "tags": "00111101010010011110101010000111100000111001111110000100010111100000100121211221211121122222111212121221122221222221121211111112212111122221121211111111111111111111", "positions_angstrom": [[3.792, 8.636, 7.631], [7.759, 6.128, 5.898], [0.2, 1.548, 9.38], [5.072, 9.622, 12.129], [0.241, 8.772, 9.02], [0.904, 8.978, 16.585], [2.529, 9.743, 5.701], [4.111, 5.102, 9.824], [0.84, 8.974, 7.505], [9.651, 7.454, 8.937], [9.82, 1.981, 8.033], [0.315, 0.647, 6.013], [1.328, 8.297, 10.077], [5.934, 2.507, 5.607], [5.158, 8.145, 8.372], [6.082, 9.392, 10.81], [0.612, 5.046, 11.112], [3.099, 1.194, 9.103], [1.801, 2.044, 9.753], [5.305, 6.587, 7.989], [2.22, 8.829, 14.066], [7.894, 6.068, 7.509], [4.122, 5.243, 11.436], [7.062, 10.428, 5.561], [6.329, 2.848, 9.837], [6.581, 5.103, 5.449], [7.075, 1.338, 7.759], [5.059, 8.904, 5.324], [7.426, 7.683, 5.488], [5.159, 8.385, 9.938], [10.297, 7.813, 16.28], [7.392, 8.567, 11.221], [9.852, 4.103, 10.914], [0.003, 4.905, 6.036], [1.467, 10.311, 6.786], [2.9, 5.617, 5.83], [6.392, 8.9, 7.629], [5.436, 4.038, 5.915], [3.803, 3.734, 11.98], [3.257, 6.452, 12.028], [10.41, 10.4, 9.485], [0.161, 3.307, 5.883], [8.515, 2.015, 5.71], [5.632, 5.584, 12.022], [10.053, 2.97, 17.165], [7.007, 7.898, 13.712], [9.99, 2.532, 10.479], [8.089, 8.58, 12.726], [6.113, 1.506, 9.03], [7.073, 1.446, 6.141], [10.377, 5.223, 7.635], [4.625, 1.343, 8.339], [3.629, 8.592, 5.995], [8.815, 4.915, 9.781], [6.535, 8.962, 5.99], [9.963, 1.967, 6.413], [4.356, 5.309, 8.254], [6.494, 4.125, 17.454], [9.2, 5.596, 5.315], [4.48, 2.749, 13.092], [3.468, 0.268, 10.41], [3.646, 10.479, 11.983], [2.462, 9.584, 12.63], [1.372, 5.433, 5.362], [4.016, 4.548, 5.243], [2.956, 5.472, 7.456], [5.168, 4.098, 7.53], [2.117, 0.875, 7.86], [3.765, 1.291, 12.921], [3.246, 7.139, 5.423], [9.157, 5.873, 8.488], [6.388, 0.27, 10.077], [4.39, 7.655, 23.552], [4.444, 3.959, 19.914], [0.892, 10.469, 23.507], [6.12, 8.928, 18.931], [6.842, 6.89, 18.704], [0.892, 3.849, 22.017], [4.392, 9.101, 22.03], [2.218, 6.024, 15.967], [6.144, 5.264, 21.536], [2.719, 4.724, 19.159], [4.243, 5.814, 18.211], [5.919, 0.256, 17.98], [4.391, 3.848, 22.019], [9.466, 7.697, 12.736], [6.079, 2.522, 12.763], [6.144, 10.514, 21.546], [0.891, 5.215, 23.492], [7.89, 10.469, 23.506], [7.894, 5.216, 23.492], [2.642, 5.263, 21.536], [7.699, 3.94, 19.945], [4.283, 3.38, 14.559], [1.336, 1.759, 17.395], [7.889, 2.411, 23.548], [0.302, 4.534, 14.585], [7.889, 7.656, 23.551], [8.663, 1.144, 18.588], [6.141, 6.511, 23.122], [8.518, 7.072, 17.469], [4.39, 2.409, 23.55], [0.892, 9.103, 22.032], [9.828, 2.93, 15.249], [7.364, 1.271, 13.964], [2.642, 2.734, 21.735], [9.642, 7.988, 21.74], [7.892, 9.102, 22.031], [9.64, 10.515, 21.55], [6.094, 4.953, 19.16], [6.141, 7.988, 21.739], [2.641, 10.515, 21.548], [9.641, 6.51, 23.122], [9.64, 1.268, 23.131], [2.641, 6.511, 23.122], [0.991, 9.15, 19.981], [10.472, 6.321, 19.771], [0.892, 2.411, 23.547], [7.659, 0.468, 17.001], [6.141, 1.264, 23.129], [0.223, 10.208, 17.403], [9.692, 10.018, 19.333], [9.39, 5.449, 18.416], [5.093, 8.463, 17.208], [0.805, 4.137, 19.909], [5.004, 6.209, 15.262], [2.37, 3.504, 17.53], [9.641, 2.736, 21.737], [4.396, 10.467, 23.504], [1.748, 6.441, 19.07], [4.393, 5.215, 23.492], [3.03, 0.684, 17.709], [9.712, 7.946, 18.873], [6.168, 0.623, 15.343], [2.546, 10.186, 19.436], [9.642, 5.263, 21.535], [6.14, 2.736, 21.736], [7.89, 3.85, 22.018], [2.642, 7.989, 21.74], [4.291, 9.217, 19.837], [3.712, 6.996, 16.71], [2.641, 1.266, 23.13], [7.854, 9.334, 19.953], [0.892, 7.655, 23.551], [1.419, 7.485, 13.732], [10.074, 6.542, 14.57], [7.861, 3.21, 14.639], [8.264, 6.025, 15.747], [3.715, 8.628, 14.736], [8.14, 10.203, 13.032], [2.327, 8.602, 17.318], [1.211, 2.111, 15.386], [2.348, 4.081, 15.371], [8.856, 4.013, 12.183], [0.884, 1.217, 19.323], [7.875, 9.08, 17.316], [1.366, 9.67, 15.151], [9.464, 3.162, 19.18], [6.553, 4.702, 15.52], [1.128, 7.0, 11.624], [8.824, 1.036, 15.378], [6.974, 4.045, 11.331], [5.061, 7.307, 13.461], [4.456, 10.245, 16.39]]}, "run_times": ["melt and quench of 2 cells with the learned potential PET-MAD, 64 runs (164 atoms): 2,737 to 4,659 s each on 4 vCPUs (AMD EPYC, Intel Xeon).", "r²SCAN relaxation, 128 runs (164 atoms): 130 to 1,307 s each on 16 vCPUs (AMD EPYC, Intel Xeon).", "HSE06 single point, 4 runs (164 atoms): 473 to 563 s each on 16 vCPUs (AMD EPYC)."]}